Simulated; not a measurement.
{"film": "amorphous In–Ga–Zn oxide (In:Ga:Zn = 2:3:1)", "defect": "one H in an oxygen vacancy", "method": "Plane-wave PAW DFT in VASP 6.6.1, with the potentials In_d, Ga_d_GW, Zn, O and H, at 450 eV, in a periodic amorphous cell of about 72 metal atoms, made self-consistent at the one k-point (¼, ¼, ¼). Each run begins with a rough one in PBEsol, which in a charged cell gives a BRMIX warning, as it starts from neutral atoms. Every run is a single point at a structure that r²SCAN relaxed in our DFT code, in a cell that a learned potential had quenched. A defect's structure is a minimum from a search about one site. It needn't be the lowest there, nor its charge the stable one. The cell has one defect for about 100 O, and a uniform background cancels any charge. Its O are matched to the perfect film's by the least movement, which also names any vacant site, and a distance from the defect is from the nearest of that site and its H. r²SCAN and LAK are meta-GGAs, and HSE06 is a screened hybrid. A quadrupole coupling, as NMR sees it, is C_Q = eQV_zz/h, where V_zz is the largest principal value in size of the electric field gradient at the nucleus, with the atoms at rest and no spin. η is that tensor's asymmetry, from 0 to 1, and near 1 the sign of C_Q means little. Q is 2.85783 for ²H, −25.58 for ¹⁷O, 772 for ¹¹⁵In, 107 for ⁷¹Ga and 122 for ⁶⁷Zn, in mb (Pyykkö, Mol. Phys. 116, 1328, 2018), the last good to 8%. The cores are frozen, so their polarisation is left out. The atoms described are any H, any hydroxyl's O, the nearest metal to any H on metal and, where electrons are trapped, the nearby metal or pair of metals whose spheres gain most s electrons in r²SCAN. Beside an H, those must also match the metals that hold the electrons in our DFT code. If that leaves no O or no metal, the most changed one is added, which is that within 4 Å whose 1s level the defect moves most, up or down. In, Ga and Zn count as bonded to O within 2.65, 2.35 and 2.5 Å, and to H within 2.45, 2.2 and 2.25, and H to O within 1.3.", "film's_making": "The film is modelled by 8 cubic, periodic and stoichiometric cells of 174 atoms, with no surface and no hydrogen of their own. A learned potential cooled each from a melt, at 10 K/ps from 1,900 to 700 K, at no pressure. r²SCAN relaxed the cells to zero pressure, though a cube keeps a shear stress of about 1 GPa, and aged them: it put a vacancy (neutral, and +2) or a proton at each O, or a hydride beside each metal atom, relaxed, undid that and relaxed again, and kept any form that was over 0.04 eV lower with no O–O or metal–metal bond. A wider search can still find lower ones. A sputtered or ALD film isn't made so, and its structure may differ.", "known_errors": "Against PySCF's r²SCAN with all electrons in 11 small molecules, the gradients at In, Ga and Zn were on average 10 to 12% too small with the usual potentials, and 2 to 4% with semicore ones, which free the next s and p shells. With either they were about 4% too small at O, and 3% too large at H. In four cells of amorphous InGaZnO₄, semicore potentials raised In's by 10%, Ga's by 9% and Zn's by 4%. No value here is corrected for that. In five defects' cells with the usual potentials, a cutoff of 600 eV or four k-points moved an element's in r²SCAN by under 1% on average. No larger cell was tried, and no second code has repeated a film.", "lab_check": "Against seven measured couplings of Zn, Ga and O in crystalline oxides and hydroxides, r²SCAN's median miss was 20%, which misses our bar of 15%, LAK's 20% and HSE06's 18%. r²SCAN's were 20 to 26% too small at three Ga, 43% at the one Zn, and up to 17% too large at three O. With semicore potentials, which we tried afterwards, its median miss was 18%. We found none at In or H, or in a film.", "series": "Quadrupole couplings: single H atoms in oxygen vacancies in amorphous In–Ga–Zn oxide (In:Ga:Zn = 2:3:1)", "cell": {"name": "cell 8, site 137", "atoms_with_no_defect": "In24 Ga36 Zn12 O102", "side_Å": 12.92, "film's_density_g/cm³": 5.81}, "charge": "−1", "hydrogen_is": "H on metal", "metals_about_the_vacant_site_in_the_perfect_film": "In2Ga2", "atoms_within_4_Å_of_the_defect_or_described_below,_by_their_numbers_in_this_cell,_xyz_in_Å": "the vacant site: 0.00 0.46 -0.21; H 173: 0.00 0.00 0.00; Ga 55: -1.01 -0.79 -0.99; In 9: 2.23 -0.36 0.24; O 148: -0.29 0.31 -2.52; O 112: 2.14 1.40 -0.95; Ga 26: 0.73 1.81 -2.12; O 77: -1.34 -2.16 0.66; O 76: 1.31 -1.48 1.78; O 78: -2.66 0.10 -0.78; O 150: 2.00 -1.76 -1.31; In 4: -2.62 1.78 0.71; O 136: -2.13 2.72 -1.14; O 152: -1.19 -2.38 -1.93; O 84: -1.24 2.65 1.95; In 1: 0.87 2.39 2.37; O 99: 2.74 1.45 1.61; Ga 52: -2.36 -1.52 2.07; Ga 49: 0.72 -0.79 3.34; O 123: 1.40 3.64 0.76; O 108: 0.31 3.61 -1.95; In 5: 0.42 -3.40 1.23; O 90: -3.17 0.11 1.92; Ga 38: 3.03 2.88 0.11; O 167: -1.10 -1.38 3.49; In 22: 2.33 -0.88 -3.28", "about_this_form": ["In r²SCAN this form's highest filled level lies over the conduction edge or within 0.3 eV of it, so in a larger cell the band may take its electrons.", "Its H is bonded as at charge +1, and metals nearby trap the two further electrons. Except in Ga-rich films with no In, such forms nearly always lie over their site's form at +1 in HSE06, even with the Fermi level at the conduction edge."], "nuclei": [{"nucleus": "²H of atom 173", "is": "an H on metal", "neighbours_(and_how_many_O_each_metal_has)": "Ga at 1.62 Å (4 O), In at 2.27 Å (5 O); nearest O at 2.55 and 2.62 Å", "C_Q_MHz": {"r²SCAN": 0.063, "LAK": 0.066, "HSE06": 0.064}, "η": {"r²SCAN": 0.17, "LAK": 0.16, "HSE06": 0.18}}, {"nucleus": "¹⁷O of atom 99", "is": "the most changed O within 4 Å", "neighbours_(and_how_many_O_each_metal_has)": "Ga at 1.86 Å (4 O), Ga at 2.09 Å (6 O), In at 2.22 Å (5 O), In at 2.33 Å (5 O)", "from_the_defect_Å": 3.44, "in_the_perfect_film": "Ga at 1.84 Å (4 O), In at 2.10 Å (5 O), In at 2.18 Å (6 O)", "moved_from_there_Å": 0.59, "in_the_perfect_film_in_r²SCAN": {"C_Q_MHz": 4.8, "η": 0.8}, "C_Q_MHz": {"r²SCAN": -2.96, "LAK": -2.74, "HSE06": -3.07}, "η": {"r²SCAN": 0.77, "LAK": 0.79, "HSE06": 0.74}}, {"nucleus": "⁷¹Ga of atom 55", "is": "the nearest metal to an H on metal", "neighbours": "O at 1.86, 1.89, 2.01 and 2.17 Å; H at 1.62 Å; nearest metal In at 3.28 Å", "from_the_defect_Å": 1.62, "in_the_perfect_film": "O at 1.86, 1.87, 1.94, 2.03 and 2.09 Å; nearest metal In at 3.03 Å", "moved_from_there_Å": 0.21, "in_the_perfect_film_in_r²SCAN": {"C_Q_MHz": -19.8, "η": 0.54}, "C_Q_MHz": {"r²SCAN": -22.5, "LAK": -22.6, "HSE06": -23.1}, "η": {"r²SCAN": 0.53, "LAK": 0.55, "HSE06": 0.54}}, {"nucleus": "¹¹⁵In of atom 22", "is": "a metal with a share of the trapped electrons", "neighbours": "O at 2.17, 2.20 and 2.29 Å; nearest metal In at 2.92 Å", "from_the_defect_Å": 4.08, "in_the_perfect_film": "O at 2.08, 2.15, 2.16, 2.19, 2.39 and 2.47 Å; nearest metal Ga at 3.07 Å", "moved_from_there_Å": 0.41, "s_electrons_gained_in_r²SCAN": 0.29, "in_the_perfect_film_in_r²SCAN": {"C_Q_MHz": -252, "η": 0.6}, "C_Q_MHz": {"r²SCAN": -314, "LAK": -334, "HSE06": -334}, "η": {"r²SCAN": 0.57, "LAK": 0.52, "HSE06": 0.55}}], "other_atoms_within_4_Å": {"columns": "the atom (and its neighbours), its distance from the defect in Å, C_Q in MHz in the perfect film in r²SCAN, the same here in r²SCAN, LAK and HSE06, and η here in r²SCAN", "rows": ["In 9 (5 O and 1 H, was 6 O) 2.27 167 123 124 132 0.59", "O 148 (InGa2, was In2Ga2) 2.33 2.15 4.84 4.62 5.07 0.35", "O 112 (In2Ga2) 2.45 3.54 3.94 3.75 4.11 0.54", "Ga 26 (4 O, was 5 O) 2.45 -7.1 -10.5 -10.5 -10.9 0.83", "O 77 (In2Ga2) 2.63 2.91 -2.68 -2.57 -2.76 0.60", "O 76 (In2Ga) 2.66 5.52 5.99 5.56 6.21 0.12", "O 78 (InGa2) 2.75 4.01 4.20 4.04 4.33 0.51", "O 150 (In2Ga) 2.97 4.56 4.02 3.63 4.24 0.76", "In 4 (5 O) 3.08 335 329 324 344 0.08", "O 136 (InGa2) 3.25 5.81 5.74 5.39 5.96 0.38", "O 152 (InGa2) 3.29 5.37 5.53 5.18 5.76 0.77", "O 84 (In3) 3.31 5.72 5.90 5.47 6.21 0.37", "In 1 (5 O) 3.33 293 -260 -257 -276 0.76", "Ga 52 (4 O) 3.49 11.5 13.0 13.1 13.5 0.66", "Ga 49 (4 O) 3.51 -29.9 -22.2 -22.3 -23.3 0.62", "O 123 (InGa2) 3.61 5.24 5.47 5.11 5.67 0.61", "O 108 (Ga3) 3.62 4.82 6.14 5.80 6.32 0.06", "In 5 (5 O) 3.64 184 201 197 211 0.60", "O 90 (In2Ga) 3.71 6.39 6.02 5.66 6.21 0.61", "Ga 38 (6 O, was 5 O) 3.89 -13.4 10.7 10.9 11.1 0.27", "O 167 (Ga2Zn2) 3.91 3.63 3.88 3.74 3.98 0.67"]}, "run_times": ["r²SCAN ground state, with core levels and field gradients, in VASP, 2 runs (174 atoms): 683 to 685 s each on 16 vCPUs (AMD EPYC, Intel Xeon).", "LAK ground state, with core levels and field gradients, in VASP (174 atoms): 756 s on 16 vCPUs (Intel Xeon).", "HSE06 ground state, with core levels and field gradients, in VASP (174 atoms): 3,693 s on 16 vCPUs (Intel Xeon)."]}